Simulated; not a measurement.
{"formula": "Sr4CrRuO8", "space_group": "Cmmm", "property": "magnetic ground state among collinear orders", "method": {"name": "r²SCAN+U (U = 1 eV on Cr)", "program": "dft", "known_error": "On oxides and halides with a U in our tests, it told rightly whether a magnet has a net moment or is an antiferromagnet in 158 of 184, missed measured ordered moments by 0.3 μB on average, and gave an order to 10 of 11 that really have none. Its competing phases and elements may have used any of our builds. Put on one zero, their energies agreed within 0.13 meV per atom in nine of ten, but about one magnetic run in fifty ended in another state."}, "notes": ["The moments are spins alone, and a site's is that within a sphere whose radius is about 0.4 of its atom's shortest bond. That holds only a third to three quarters of a 4d or 5d ion's spin.", "A label such as O2 counts that element's sites, in the structure's order."], "caution": "Some of these results are doubtful; see the notes after them.", "values": {"magnetic_order": "ferrimagnetic", "kind_of_order_is_decided_in_this_method": true, "net_moment_μB_per_formula_unit": 0.0, "site_moments_μB": {"Cr": 2.23, "Ru": -1.42, "O2": -0.06, "O3": -0.14}, "list_of_orders": [{"order": "the ground state's order (spins opposed in all of the Cr–Ru pairs at 3.90 Å, none of the Cr–Cr pairs at 5.51 Å and none at 6.85 Å)", "energy_meV_per_magnetic_atom": -189}, {"order": "spins opposed in all of the Cr–Ru pairs at 3.90 Å, none of the Cr–Cr pairs at 5.51 Å and all at 6.85 Å", "energy_meV_per_magnetic_atom": -189}, {"order": "spins opposed in half of the Cr–Ru pairs at 3.90 Å, half of the Cr–Cr pairs at 5.51 Å and half at 6.85 Å", "energy_meV_per_magnetic_atom": -115}, {"order": "parallel spins", "energy_meV_per_magnetic_atom": 0}]}, "structure": {"cell": {"a": 5.452, "b": 12.643, "c": 5.449}, "sites": [["Sr", "4i", 0, 0.3531, 0], ["Sr", "4j", 0, 0.1448, 0.5], ["Cr", "2a", 0, 0, 0], ["Ru", "2c", 0.5, 0, 0.5], ["O", "4i", 0, 0.1599, 0], ["O", "4j", 0, 0.3409, 0.5], ["O", "8o", 0.2504, 0, 0.2515]], "relaxed_in": "r²SCAN+U (U = 1 eV on Cr)", "starting_structure": "a guess, made by putting other elements into another crystal's structure, and relaxing or resizing it with learned potentials"}, "ground_state": {"method": "r²SCAN+U", "program": "dft", "energy_above_hull_meV_per_atom": 0}, "notes_on_the_results": {"notes": ["By their coarse meshes of k-points, the list's energies can be several meV off.", "Spins are opposed in all of the Cr–Ru pairs at 3.85 Å and in none of the Cr–Cr pairs at 5.45 Å. The pairs that O bridges at over 140° are Cr–O–Ru at 3.85 Å (180°), all opposed.", "This is the lowest state found from nine collinear starts. The list's distances and energies, per Cr or Ru atom, are from rougher runs with fewer k-points, on the structure relaxed from parallel spins. With the two compared states relaxed and with the full k-points, this state lies 214 meV per Cr or Ru atom below parallel spins. The list leaves out further states, from −115 up. In the list, the state at 0 is a metal.", "The crystal has moments on Ru, which has no U, and in our tests on such compounds the gap in r²SCAN+U was typically a third of HSE06's.", "The ground state leaves out spin–orbit coupling, which is strong on Ru, and can change or remove the moments, and with them the order and any gap."]}}